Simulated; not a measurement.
{"formula": "CeP5", "space_group": "P2_1/m", "property": "relaxed structure and formation energy", "method": {"name": "r²SCAN", "program": "dft", "known_error": "On compounds other than oxides and halides in our tests, it missed measured formation enthalpies by 0.06 eV per atom and volumes by 1.6% on average."}, "notes": ["The hull is built from a list of measured and predicted phases of these elements, in the same method. Most of those were relaxed by a learned potential and then loosely by DFT, which in a few left the potential's cell as it was.", "A label such as P1 counts that element's sites, in the structure's order.", "The measured crystal that matches it was made under high pressure, and may be only metastable at normal pressure.", "The formation energy is relative to fcc Ce and black P (measured enthalpies usually start from red P or else from white P, which lies higher).", "Our list of phases has no other structure of this formula, so none was compared.", "r²SCAN leaves the 4f electron of trivalent Ce at the Fermi level, which can make an insulator a metal. A partly filled 4f shell has several states in r²SCAN, and a calculation can end in one that is up to 0.1 eV per atom above the lowest.", "Its gap is called direct or indirect in the zone of the magnetic cell, which is twice as large as the crystal's primitive cell and folds its bands.", "In our tests on intermetallic compounds and pnictides of trivalent Ce, HSE06 closed so narrow a gap in about half, and widened it in most others. So the gap in r²SCAN can be too wide as well as too narrow, and the crystal may be a metal.", "r²SCAN can choose the wrong magnetic order, or give one to a crystal that really has none.", "The moment on Ce is the spin alone, without the orbital moment, which opposes the spin and is usually larger."], "caution": "Some of these results are doubtful; see the notes after them.", "structure": {"cell": {"a": 4.924, "b": 9.637, "c": 5.545, "beta": 105.11}, "sites": [["Ce", "2e", 0.0347, 0.25, 0.3712], ["P", "2e", 0.2895, 0.25, 0.9264], ["P", "4f", 0.2937, 0.5402, 0.3914], ["P", "4f", 0.3803, 0.5905, 0.0377]], "relaxed_in": "r²SCAN", "before_relaxation": {"source": "a measured one from the Crystallography Open Database", "space_group": "P2_1/m", "cell": {"a": 4.914, "b": 9.623, "c": 5.515, "beta": 104.3}, "sites": [["Ce", "2e", 0.0327, 0.25, 0.3661], ["P", "2e", 0.2887, 0.25, 0.9194], ["P", "4f", 0.2918, 0.5381, 0.3947], ["P", "4f", 0.3804, 0.5901, 0.0395]]}}, "values": {"formation_energy_eV_per_atom": -0.653, "energy_above_hull_meV_per_atom": 0, "cohesive_energy_eV_per_atom": 4.14, "band_gap_eV": 0.09, "gap_is_direct": false, "least_direct_gap_eV": 0.21, "density_g_per_cm3": 3.86, "volume_Å3_per_atom": 21.17, "magnetic_order": "antiferromagnetic", "kind_of_order_is_decided_in_this_method": false, "net_moment_μB_per_formula_unit": 0.0, "dimensions_of_bonding": 3, "is_polar": false, "nearest_neighbours_Å": {"P–P": 2.17, "Ce–P": 3.01}, "neighbours": {"Ce": "8 P at 3.01 to 3.09 Å [3 more P at 3.81 to 3.85 Å]", "P1": "2 P at 2.21 Å (88° apart) and 2 Ce at 3.01 and 3.04 Å", "P2": "2 P at 2.17 and 2.21 Å (102° apart) and 2 Ce at 3.06 and 3.09 Å", "P3": "3 P (1 at 2.17 and 2 at 2.21 Å) and 1 Ce at 3.04 Å"}, "lowest_mixture_of_other_formulas": [{"formula": "CeP7", "space_group": "P2_1/c", "share_of_atoms": 0.8, "formation_energy_eV_per_atom": -0.495, "structure_is_by_analogy": true}, {"formula": "CeP2", "space_group": "Cc", "share_of_atoms": 0.2, "formation_energy_eV_per_atom": -1.211, "structure_is_from": "the Materials Project"}], "energy_above_that_mixture_meV_per_atom": -15}, "measured": ["Measured at an unlisted temperature: a = 4.914 Å, b = 9.623 Å, c = 5.515 Å and β = 104.30° (Journal of Alloys and Compounds 370, 110, 2004; COD 1533351). That crystal was made under high pressure. The relaxed volume is 0.5% larger. In the measured cell, the relaxed fractional coordinates put every atom within 0.04 Å of its measured place."], "notes_on_the_results": {"notes": ["DFT reaches this structure both by itself and after a learned potential has taken the relaxation's first steps. No distortion of lower symmetry was looked for, except any that an order of spins or orbitals brings, so the crystal may be unstable against one.", "Through its 8 P, Ce shares edges with 2 Ce, and corners with 2 Ce.", "The relaxed crystal is itself among the listed phases, one from the Materials Project, and the Materials Project or the COD lists a sample in its space group.", "The magnetic order is undecided, since the lowest states are too close to rank with confidence."]}, "run_times": {"relaxation_and_ground_state": ["The learned potential PET-MAD, first guess at the structure, which DFT may not use (12 atoms): 11 s on 4 vCPUs (AMD EPYC).", "r²SCAN single point, 3 runs (12 atoms): from 30 s (40 k-points, spin-polarised) to 46 s (168 k-points, light settings) on 4 vCPUs (AMD EPYC), summing to 2.0 min.", "r²SCAN single point, 22 runs (spin-polarised): from 15 s (12 atoms, 180 k-points, light settings) to 4.9 min (24 atoms, 80 k-points, light settings) on 16 vCPUs (AMD EPYC), summing to 35 min.", "r²SCAN relaxation, 4 runs (spin-polarised): from 52 s (12 atoms, 90 k-points, 2 steps) to 6.6 min (24 atoms, 96 k-points, 4 steps) on 16 vCPUs (AMD EPYC), summing to 11 min.", "r²SCAN single point with band energies, 2 runs (24 atoms, 192 k-points, spin-polarised): 3.0 min (bands at 14 k-points) and 5.5 min (bands at 244 k-points) on 16 vCPUs (AMD EPYC).", "Together these used 14 vCPU-hours."]}}